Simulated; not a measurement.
{"formula": "InP", "space_group": "F-43m", "property": "the phonon spectrum, its stability, and the vibrational entropy and zero-point energy", "method": {"name": "harmonic phonons, starting from the crystal as relaxed in r²SCAN+rVV10", "program": "dft", "settings": {"functional": "r2SCAN"}, "run_in": "r²SCAN+rVV10", "as_run": ["Harmonic phonons with r²SCAN+rVV10, by frozen waves at 11 distinct wavevectors, interpolated by phonopy from a superlattice that is at least 20 Å across. The LO–TO splitting is from Born charges and ε∞ found by perturbation theory with r²SCAN."], "by_quantity": ["standard entropy: r²SCAN+rVV10, harmonic, at 298 K", "heat capacity: r²SCAN+rVV10, harmonic, at constant volume, at 298 K", "highest phonon at Γ without LO–TO splitting: r²SCAN+rVV10, harmonic"], "in_general": "Force constants come from frozen waves, after relaxing the crystal again if the functional is another, and the LO–TO splitting from Born charges. Anharmonicity is left out, so a structure that heat keeps stable can have imaginary modes. Soft modes depend strongly on the cell, and therefore on the functional. Nine in ten simple crystals' entropies lie within 6% of measured ones (76 tests; CRC Handbook; Robie and Hemingway, 1995). The DFT code gives the forces and Born charges. Our own scripts find the force constants and frequencies at the calculated wavevectors. phonopy interpolates between them, and the scripts sum over its modes."}, "notes": ["Harmonic phonons with r²SCAN+rVV10, by frozen waves at 11 distinct wavevectors, interpolated by phonopy from a superlattice that is at least 20 Å across. The LO–TO splitting is from Born charges and ε∞ found by perturbation theory with r²SCAN.", "Dispersion: every mode's frequency in cm⁻¹ along three lines from Γ, in the reciprocal axes of the conventional cell, up to the wave that doubles the primitive cell. A point with * is interpolated. At ζ = 0 the modes have the field of a long wave along that line."], "structure": {"cell": {"a": 5.886}, "sites": [["In", "4a", 0, 0, 0], ["P", "4c", 0.25, 0.25, 0.25]], "relaxed_in": "r²SCAN+rVV10", "starting_structure": "a measured one from the Crystallography Open Database"}, "values": {"has_no_imaginary_phonon_by_r²SCAN+rVV10": true, "lowest_optical_phonon_at_Γ_(negative_if_imaginary)_by_r²SCAN+rVV10_in_cm⁻¹": 300, "highest_phonon_at_Γ_without_the_LO_shift_by_r²SCAN+rVV10_in_cm⁻¹": 300, "lowest_phonon_among_the_waves_that_double_the_cell_(negative_if_imaginary)_by_r²SCAN+rVV10_in_cm⁻¹": 53, "most_imaginary_phonon_(negative_or_0_if_there_is_none)_by_r²SCAN+rVV10_in_cm⁻¹": 0, "top_of_the_phonon_spectrum_by_r²SCAN+rVV10_in_cm⁻¹": 346, "mean_phonon_frequency_by_r²SCAN+rVV10_in_cm⁻¹": 208, "ratio_of_the_lowest_phonon_gap's_upper_edge_to_its_lower_(1_if_there_is_no_gap)_by_r²SCAN+rVV10": 1.67, "zero-point_energy_by_r²SCAN+rVV10_in_meV_per_atom": 38.6, "vibrational_entropy_at_298_K_by_r²SCAN+rVV10_in_J/(K·mol_of_atoms)": 31.7, "harmonic_heat_capacity_at_298_K_by_r²SCAN+rVV10_in_J/(K·mol_of_atoms)": 22.5}, "notes_on_the_results": {"notes": ["Stability: no mode is imaginary at the wavevectors that were calculated, and the interpolation finds none between them, though it can miss a weak instability to a uniform strain.", "At Γ the optical modes are at 300 (×3) cm⁻¹. That is without the field of a longitudinal wave, with which the highest is 342 cm⁻¹. The whole spectrum's top is 346 cm⁻¹.", "On the zone's boundary, where a wave doubles the cell, the lowest mode at each point is 53 cm⁻¹ at L and 67 cm⁻¹ at X. The softest has 83% of its kinetic energy on In and 17% on P, and moves the atoms mostly across the wavevector. In moves furthest.", "Branches, with each element's share of their kinetic energy: 3 from 0 to 179 cm⁻¹ (89% In, 11% P); 3 from 300 to 346 cm⁻¹ (89% P, 11% In). The gap between them is 121 cm⁻¹ wide, and the frequency of its upper edge is 1.67 times that of its lower edge.", "The mean frequency is 208 cm⁻¹. By element it is 122 for In and 293 for P. At 298 K the root-mean-square displacement along one axis is 0.101 Å for In and 0.094 Å for P.", "The zero-point energy is 38.6 meV per atom, and the vibrational free energy, with it, is −13 meV per atom at 298 K, −140 at 600 K and −368 at 1000 K. At 298 K the entropy is 31.7 and the heat capacity at constant volume 22.5 J/(K·mol of atoms), which is 90% of 3R. These leave out anharmonicity and thermal expansion.", "Along (ζ, 0, 0), ζ = 0: 0 (×3), 300 (×2), 342; ζ = 1/4*: 39 (×2), 63, 304 (×2), 339; ζ = 1/2: 60 (×2), 121, 310 (×2), 337; ζ = 3/4*: 66 (×2), 163, 317 (×2), 331; ζ = 1: 67 (×2), 179, 319 (×2), 327.", "Along (ζ, ζ, 0), ζ = 0: as above; ζ = 1/4: 39, 55, 91, 302, 306, 341; ζ = 1/2: 62, 88, 141, 308, 310, 343; ζ = 3/4: 68, 93, 164, 309, 315, 343; ζ = 1: 67 (×2), 179, 319 (×2), 327.", "Along (ζ, ζ, ζ), ζ = 0: as above; ζ = 1/8*: 28 (×2), 62, 302 (×2), 342; ζ = 1/4*: 45 (×2), 115, 306 (×2), 339; ζ = 3/8*: 52 (×2), 152, 308 (×2), 335; ζ = 1/2: 53 (×2), 166, 308 (×2), 334."]}, "run_times": {"this_calculation": ["r²SCAN+rVV10 single point, 10 runs: from 5 s (2 atoms, 8×8×8 k-mesh) to 98 s (8 atoms, 128 k-points) on 4 vCPUs (Intel Xeon), summing to 9.1 min.", "r²SCAN+rVV10 single point, 14 runs (16 atoms, 64 k-points): 40 s to 1.9 min each on 16 vCPUs (Intel Xeon), summing to 13 min.", "r²SCAN DFPT permittivity and Born charges with their ground state (2 atoms, 432 k-points, 1,536-point non-uniform k-mesh for the field's response in a reduced basis): 64 s on 4 vCPUs (Intel Xeon).", "phonopy, phonon spectrum and thermal properties from given force constants (2 atoms): 2 s on 4 vCPUs (AMD EPYC).", "phonopy, phonon dispersion from given force constants (2 atoms): 1 s on 4 vCPUs (AMD EPYC).", "Together these used 4.2 vCPU-hours."]}}